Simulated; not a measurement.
{"property": "core-level binding energies and their shifts (XPS)", "surface": "bare TiN(100)", "species": "What this step leaves on the surface.", "step": "Dissociative adsorption, on bare TiN(100): RuCp₂ dissociates at its bond to Cp", "equation": "RuCp₂ → Ru(C₅H₅)* + C₅H₅*", "notation": "A star marks what is bound to the surface. Cp is cyclopentadienyl.", "molecules": ["RuCp₂, bis(cyclopentadienyl)ruthenium"], "structure_from": "r²SCAN+rVV10 in our DFT code relaxed it, after a search with a learned potential. In that functional the step's energy is -1.84 eV, where a negative one is downhill. That doesn't show that the step occurs, and the product may have lower forms.", "series": ["Core levels after a step on several surfaces: RuCp₂ dissociates at its bond to Cp, changing the surface", "Core levels after a step on bare TiN(100): M(C₅H₅)₂ dissociates at its bond to Cp, changing the central atom M"], "slab": "The slab was cut from the bulk crystal, with 4 atomic layers. The lowest 2 are held at the bulk's places. Here its cell has 52 Ti, 52 N, Ru, 10 C and 10 H in all, on 1.16 nm², which makes 0.86 of the added species per nm².", "definition": "A binding energy is the energy that takes one electron out of that atom's core shell, with the other electrons relaxed and the nuclei held, as in the main line of an X-ray photoelectron spectrum (XPS). It counts from the Fermi level. For a shift from a gas, the clean face's work function is added. A shift is this line less the other, so that a positive one is a higher binding energy. Its initial-state part is the change in the depth of the shell's Kohn–Sham level without a hole, and its final-state part is the rest, which is negative where the hole is better screened. Satellites, multiplets and vibrations are left out.", "method": "Plane-wave PAW DFT in VASP 6.6.1, in r²SCAN, RPBE and PBEsol, all on that one structure, with a cutoff of 450 eV, real-space projectors, Gaussian smearing of 0.15 eV, a Γ-centred 3×3 mesh, and the Coulomb kernel cut off across the vacuum. The PAW files are Ti_sv, N_GW, Ru, C and H. Each energy is the difference of two self-consistent total energies, with and without the hole (ΔSCF). The hole is spherical and has no spin, and the rest of the core is frozen. The runs have no spin. The electron goes to the Fermi level. Our own classical correction, for a charge and its mirror image with the calculated dipole, takes out the repulsion of the hole's periodic images. Charges are Bader's, from critic2, and count the hole's own. They're only a rough guide to a shift, since a hole makes its atom's basin swell, and the border between two atoms of one element moves easily. So a species' gain of Bader electrons overstates what the hole draws from the slab, most of all where its atom is bonded to the surface. A bond here is a distance within about 0.4 Å of the sum of two covalent radii.", "scale": "The calculation gives only differences, so each functional is made to match one measured line of each element, which no shift depends on: Ru 3d5/2 at 280 eV from the Fermi level in ruthenium (as given by the X-Ray Data Booklet); C 1s at 290.84 eV in CH4 gas (as given by Wang and Chong, 2025); Ti 2p3/2 at 453.8 eV from the Fermi level in titanium (as given by the X-Ray Data Booklet); N 1s at 405.52 eV in NH3 gas (as given by Jana and Herbert, 2023).", "known_errors": "Our lab check was on faces of metals, clean and with atoms or small molecules. r²SCAN missed 19 measured shifts of the substrate's own top atoms by 0.07 eV on average, or 20% of their mean size (RPBE by 0.06 eV and PBEsol by 0.06 eV), and by 0.1 at most, and had the right sign in 15 of the 15 of 0.2 eV or more. It missed 34 binding energies by 0.20 eV on average, or 0.05% (RPBE by 0.26 eV and PBEsol by 0.27 eV), and by 0.7 at most. In a change of those from one species or surface to another it missed by 0.29 eV, or 23% of the changes' mean size. That met our own marks. It had no case like this one, with such a species on this sort of substrate, so these values' errors may be larger. A transition metal's own line in a compound is less sure: r²SCAN missed 6 measured shifts of Ti, Cr, Fe and Co between gases by 0.45 eV on average, or 18% (HSE06 by 0.30 eV). The scale of Ru and Ti is set in a metallic crystal, and carries over to other materials less well. On such scales r²SCAN's binding energies of gases were off from measurements by -0.1 to +0.1 eV for Sn, -1.2 to -0.3 eV for Ti, -1.1 to -0.3 eV for Cr, +0.3 to +0.4 eV for Fe and +0.2 to +0.9 eV for Co (at most 0.3%), and no other element was tested. A distance between such a line and another element's has that error too, and shifts between like compounds should be surer. On the molecules by which we chose the PAW files, r²SCAN's shifts differed on average from those of all-electron PySCF, whose whole core relaxes, by 0.34 eV for Ru (5%; 3 molecules; 0.07 eV in the final-state part alone), 0.05 eV for C (1%; 10 molecules; 0.03 eV in the final-state part alone), 0.09 eV for Ti (3%; 3 molecules; 0.10 eV in the final-state part alone) and 0.04 eV for N (1%; 8 molecules; 0.02 eV in the final-state part alone). In tests on Al, Cu or Ru, a line moved by 0.02 eV on average and 0.07 at most with the holes twice as far apart, at the same coverage (6 holes, in PBEsol); by 0.01 eV on average and 0.02 at most with a finer k-mesh (6 holes, in PBEsol); by 0.04 eV on average and 0.14 at most with a cutoff of 600 eV and exact projectors (6 holes, in r²SCAN). At the top of a tall species the holes' distance moved one by 0.11 eV. No thicker slab of a metal was tested. No shift of a surface species from a free molecule was checked against measurements, and such a one also has the error of the face's vacuum level. The lines are for this coverage, and include the field of the species in the other cells. In three PBEsol tests outside metals, a quarter of the coverage moved a line by 0.14 to 0.37 eV, or 14 to 27% of the species' change to the vacuum level. A line also depends on its structure: bonds 0.02 Å shorter moved one molecule's Hf 4f by 0.22 eV.", "substrate": {"about": "Its own lines are of a hole in a supercell of 128 atoms of the bulk crystal, at the slab's calculated lattice. The scales' crystals have lattices of their own, so even a pure metal's line can differ a little from the one that sets its scale.", "binding_energy_eV": {"Ti 2p3/2": {"r²SCAN": 454.73, "RPBE": 454.75, "PBEsol": 454.76}, "N 1s": {"r²SCAN": 397.22, "RPBE": 397.22, "PBEsol": 397.43}}, "clean_face's_work_function_eV": {"r²SCAN": 2.71, "RPBE": 2.63, "PBEsol": 2.91}, "work_function_with_the_species_in_r²SCAN_eV": 3.51}, "lines": [{"line": "Ru 3d5/2", "atom": "Ru1", "which_is": "Ru in C5H5Ru, bonded to 5 C, and to N of the surface", "atoms_like_it_with_itself": 1, "bond_lengths_ang": {"C": [2.23, 2.23, 2.24, 2.25, 2.25], "surface N": [1.89]}, "height_over_the_clean_face's_outermost_heavy_atom_ang": 1.7, "binding_energy_eV": {"r²SCAN": 279.59, "RPBE": 279.54, "PBEsol": 279.5}, "shifts": [{"from": "free RuCp2's Ru bonded to 10 C", "eV": {"r²SCAN": -3.47, "RPBE": -3.49, "PBEsol": -3.31}, "initial-state_part_in_r²SCAN_eV": -0.42, "final-state_part_in_r²SCAN_eV": -3.05}], "in_r²SCAN": {"bader_charge_without_and_with_the_hole_e": [-0.08, -0.32], "species'_gain_of_bader_electrons_with_the_hole": 1.13, "correction_for_the_hole's_images_already_included_eV": 0.0}}, {"line": "C 1s", "atom": "C2", "which_is": "C in C5H5, bonded to H and 2 C, and to Ti of the surface", "atoms_like_it_with_itself": 2, "bond_lengths_ang": {"H": [1.09], "C": [1.42, 1.42], "surface Ti": [2.65]}, "height_over_the_clean_face's_outermost_heavy_atom_ang": 2.4, "binding_energy_eV": {"r²SCAN": 284.42, "RPBE": 284.36, "PBEsol": 284.41}, "shifts": [{"from": "free RuCp2's C bonded to H, 2 C and Ru", "eV": {"r²SCAN": -2.96, "RPBE": -3.04, "PBEsol": -2.9}, "initial-state_part_in_r²SCAN_eV": -0.99, "final-state_part_in_r²SCAN_eV": -1.97}], "in_r²SCAN": {"bader_charge_without_and_with_the_hole_e": [-0.2, -1.27], "species'_gain_of_bader_electrons_with_the_hole": 0.57, "correction_for_the_hole's_images_already_included_eV": -0.02}}, {"line": "C 1s", "atom": "C3", "which_is": "C in C5H5Ru, bonded to H, 2 C and Ru", "atoms_like_it_with_itself": 5, "bond_lengths_ang": {"H": [1.08], "C": [1.42, 1.43], "Ru": [2.25]}, "height_over_the_clean_face's_outermost_heavy_atom_ang": 3.6, "binding_energy_eV": {"r²SCAN": 284.83, "RPBE": 284.78, "PBEsol": 284.82}, "shifts": [{"from": "free RuCp2's C bonded to H, 2 C and Ru", "eV": {"r²SCAN": -2.54, "RPBE": -2.62, "PBEsol": -2.49}, "initial-state_part_in_r²SCAN_eV": -0.48, "final-state_part_in_r²SCAN_eV": -2.06}], "in_r²SCAN": {"bader_charge_without_and_with_the_hole_e": [-0.2, -1.23], "species'_gain_of_bader_electrons_with_the_hole": 0.82, "correction_for_the_hole's_images_already_included_eV": -0.04}}, {"line": "C 1s", "atom": "C4", "which_is": "C in C5H5, bonded to H and 2 C", "atoms_like_it_with_itself": 3, "bond_lengths_ang": {"H": [1.08], "C": [1.41, 1.41]}, "height_over_the_clean_face's_outermost_heavy_atom_ang": 2.6, "binding_energy_eV": {"r²SCAN": 284.5, "RPBE": 284.43, "PBEsol": 284.48}, "shifts": [{"from": "free RuCp2's C bonded to H, 2 C and Ru", "eV": {"r²SCAN": -2.87, "RPBE": -2.96, "PBEsol": -2.83}, "initial-state_part_in_r²SCAN_eV": -0.96, "final-state_part_in_r²SCAN_eV": -1.91}], "in_r²SCAN": {"bader_charge_without_and_with_the_hole_e": [-0.07, -1.26], "species'_gain_of_bader_electrons_with_the_hole": 0.55, "correction_for_the_hole's_images_already_included_eV": -0.03}}, {"line": "Ti 2p3/2", "atom": "Ti5", "which_is": "surface Ti bonded to 5 N, and to C of the species", "atoms_like_it_with_itself": 2, "bond_lengths_ang": {"N": [2.05, 2.09, 2.11, 2.12, 2.13], "species C": [2.69]}, "height_over_the_clean_face's_outermost_heavy_atom_ang": -0.1, "binding_energy_eV": {"r²SCAN": 454.92, "RPBE": 454.91, "PBEsol": 454.9}, "shifts": [{"from": "the substrate's own line", "eV": {"r²SCAN": 0.2, "RPBE": 0.15, "PBEsol": 0.15}, "initial-state_part_in_r²SCAN_eV": 0.27, "final-state_part_in_r²SCAN_eV": -0.07}], "in_r²SCAN": {"bader_charge_without_and_with_the_hole_e": [1.84, 1.47], "correction_for_the_hole's_images_already_included_eV": 0.0}}, {"line": "N 1s", "atom": "N6", "which_is": "surface N bonded to 5 Ti, and to Ru of the species", "atoms_like_it_with_itself": 1, "bond_lengths_ang": {"Ti": [1.95, 2.15, 2.15, 2.15, 2.16], "species Ru": [1.89]}, "height_over_the_clean_face's_outermost_heavy_atom_ang": -0.2, "binding_energy_eV": {"r²SCAN": 397.69, "RPBE": 397.71, "PBEsol": 397.91}, "shifts": [{"from": "the substrate's own line", "eV": {"r²SCAN": 0.47, "RPBE": 0.49, "PBEsol": 0.47}, "initial-state_part_in_r²SCAN_eV": 0.37, "final-state_part_in_r²SCAN_eV": 0.1}], "in_r²SCAN": {"bader_charge_without_and_with_the_hole_e": [-1.62, -1.39], "correction_for_the_hole's_images_already_included_eV": 0.0}}], "agreement_of_the_functionals": {"shifts_whose_sign_they_agree_on": 6, "shifts_whose_sign_they_disagree_on": 0, "their_mean_span": "0.11 eV, or 5% of the shifts' mean size"}, "clean_face's_top_atoms'_binding_energies_in_r²SCAN_eV": ["N bonded to 5 Ti, 0.0 Å deep: 396.83", "Ti bonded to 5 N, 0.2 Å deep: 454.80", "N bonded to 6 Ti, 2.2 Å deep: 397.44", "Ti bonded to 6 N, 2.2 Å deep: 454.55"], "structure": {"about": "In Å, with z along the outward normal. The atoms with lines are numbered, and the rest of the species and the slab's nearest atoms follow.", "cell_ang": [[10.77, 0.0, 0.0], [0.0, 10.77, 0.0], [0.0, 0.0, 21.0]], "atoms": ["Ru1 0.00 0.00 0.00", "C2 2.05 4.93 0.69", "C3 0.56 -1.04 1.91", "C4 4.22 4.22 0.86", "Ti5 2.92 6.99 -1.82", "N6 0.01 -0.02 -1.89", "C 2.89 6.08 0.71", "C 2.88 3.79 0.79", "C 4.23 5.63 0.81", "H 2.55 7.11 0.82", "H 0.97 4.94 0.80", "H 2.53 2.76 0.88", "H 5.08 3.59 0.99", "H 5.09 6.27 0.94", "C 0.16 1.23 1.87", "C 1.18 0.24 1.90", "C -0.85 -0.84 1.88", "C -1.10 0.56 1.86", "H 0.32 2.30 1.88", "H 2.25 0.42 1.94", "H 1.06 -2.00 1.96", "H -1.60 -1.62 1.90", "H -2.07 1.04 1.85", "Ti 0.01 -0.01 -3.83", "N 2.91 7.02 -3.87", "N 3.33 4.95 -1.91", "N 4.98 7.45 -1.75", "N 2.52 9.08 -1.76", "N 0.82 6.62 -1.75", "Ti 0.44 -2.12 -1.79", "Ti 2.11 0.41 -1.78", "Ti -2.10 -0.44 -1.78", "Ti -0.41 2.10 -1.78", "Ti 1.28 4.55 -1.81", "N 1.67 2.48 -1.79", "N 5.82 3.29 -1.75", "N 2.08 0.40 -3.85", "N -0.41 2.06 -3.85", "N 0.42 -2.09 -3.85", "N -2.07 -0.43 -3.85", "Ti 3.74 2.91 -1.83", "Ti 5.37 5.36 -1.83", "Ti 4.97 7.43 -3.88", "Ti 3.32 4.95 -3.93", "Ti 0.85 6.61 -3.89", "Ti 2.49 9.09 -3.89", "Ti 4.56 9.50 -1.88"]}, "run_times": ["the ground state of a slab in VASP, in PBEsol and then RPBE and then r²SCAN (125 atoms): 2,512 s on 16 vCPUs (AMD EPYC).", "a core hole of a slab in VASP, in PBEsol and then RPBE and then r²SCAN, 6 runs (125 atoms): 2,952 to 5,299 s each on 16 vCPUs (AMD EPYC, Intel Xeon)."]}